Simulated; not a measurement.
{"formula": "CsI", "space_group": "Fm-3m", "property": "effective masses", "method": {"name": "r²SCAN+rVV10 without spin–orbit coupling or phonons, as the bare bands' conductivity masses, averaged over each edge's carriers at 300 K", "program": "The DFT code and BoltzTraP2 26.3.1", "known_error": "In our tests against HSE06 with spin–orbit coupling, r²SCAN's mean masses were 8% off for the electrons of 12 semiconductors and 13% off for the holes of nine, which were mostly too light."}, "notes": ["The distance to the next band is the least at one k-point, among the states within 0.1 eV of the edge.", "Spin–orbit coupling on its heavy atoms can change the masses markedly.", "Spin–orbit coupling splits a degenerate valence top, and in our tests on nine cubic crystals made the holes' density-of-states mass 1.8 times lighter.", "The remaining notes are on the crystal's structure and ground state.", "A real form can lie above another if it is made at high pressure or temperature. DFT can also misrank two forms, as r²SCAN puts rutile above anatase, and hcp Co above bcc.", "The gap of a halide in r²SCAN+rVV10 is typically 25 to 35% too narrow, by our tests.", "With spin–orbit coupling a gap in r²SCAN+rVV10 is usually too narrow, so it needn't be nearer the real one than the gap without."], "values": {"electron_mass_mₑ": 0.36, "electron_density_of_states_mass_mₑ": 0.35, "effective_density_of_conduction_states_at_300_K_per_cm3": 5.2e+18, "conduction_bottom_at": "Γ", "distance_to_the_next_conduction_band_eV": 1.47, "hole_mass_mₑ": 2.3, "hole_density_of_states_mass_mₑ": 7.0, "effective_density_of_valence_states_at_300_K_per_cm3": 4.6e+20, "valence_top_at": "Γ", "distance_to_the_next_valence_band_eV": 0.0}, "measured": ["Measured on CsI (CsCl type, Pm-3m): electron mass 0.96 m_e (polaron mass)."], "structure": {"cell": {"a": 7.674}, "sites": [["Cs", "4a", 0, 0, 0], ["I", "4b", 0.5, 0.5, 0.5]], "relaxed_in": "r²SCAN+rVV10", "starting_structure": "a calculated one from the Materials Project"}, "ground_state": {"method": "r²SCAN+rVV10", "program": "dft", "energy_above_hull_meV_per_atom": 41, "magnetic_order": "none"}, "notes_on_the_results": {"notes": ["Three bands meet at the valence top.", "The remaining notes are on the crystal's structure and ground state.", "The crystal lies 41 meV per atom above another structure of this formula, a measured one (COD 9008790) in space group Pm-3m."]}, "run_times": {"this_property": ["r²SCAN+rVV10 single point with band energies, 6 runs (2 atoms, 5×5×5 k-mesh): from 5 s (bands at 29 k-points) to 11 s (bands at 320 k-points) on 4 vCPUs (AMD EPYC), summing to 44 s.", "BoltzTraP2, band interpolation and Boltzmann transport (2 atoms, 4 bands, 331 irreducible k-points): 17 s on 4 vCPUs (AMD EPYC).", "Together these used 4.1 vCPU-minutes."]}}